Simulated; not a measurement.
{"formula": "LaRuIn2", "space_group": "Cmcm", "property": "plasma frequency and Fermi velocity", "method": {"name": "r²SCAN", "program": "The DFT code and BoltzTraP2 26.3.1", "known_error": "In our tests on 28 metals, its plasma frequencies missed the measured ones by 13% in the median and were mostly too high, most of all in the magnets Fe and FeSn, at 1.7 and 2.6 times the measured."}, "notes": ["BoltzTraP2 interpolated the bands from 1400 irreducible k-points. The sums over the Fermi surface are at 300 K, without spin–orbit coupling. The plasma frequency is Drude's, unscreened. All electrons are taken to have one mean free path λ, which isn't calculated. Correlations that make electrons heavier are left out."], "values": {"plasma_frequency_eV": 3.69, "rms_fermi_velocity_1e5_m_per_s": 5.46, "resistivity_times_mean_free_path_1e-16_ohm_m2": 20.9, "lowest_plasma_frequency_eV": 2.06, "highest_plasma_frequency_eV": 4.43, "resistivity_times_mean_free_path_along_best_axis_1e-16_ohm_m2": 14.7, "resistivity_times_mean_free_path_along_worst_axis_1e-16_ohm_m2": 54.1}, "structure": {"cell": {"a": 4.651, "b": 10.085, "c": 7.923}, "sites": [["La", "4c", 0, 0.0504, 0.25], ["Ru", "4c", 0, 0.812, 0.25], ["In", "8f", 0, 0.3472, 0.0468]], "relaxed_in": "r²SCAN", "starting_structure": "a calculated one from the Open Quantum Materials Database"}, "ground_state": {"method": "r²SCAN", "program": "dft", "energy_above_hull_meV_per_atom": 0, "magnetic_order": "none"}, "notes_on_the_results": {"notes": ["The plasma frequency is 4.43 eV along a, 4.12 along c and 2.06 along b, with a root mean square of 3.69. On their own k-mesh, these sums have 0.41 states per eV and atom at the Fermi level.", "The resistivity times λ is 14.7 × 10⁻¹⁶ Ω m² along a, 17.6 along c and 54.1 along b, with a harmonic mean of 20.9."]}, "run_times": {"this_property": ["r²SCAN single point with band energies (8 atoms, 240 k-points, bands at 75 k-points): 26 s on 4 vCPUs (AMD EPYC).", "r²SCAN single point with band energies, 6 runs (8 atoms, 240 k-points): from 12 s (bands at 228 k-points) to 44 s (bands at 1,400 k-points) on 16 vCPUs (AMD EPYC), summing to 2.1 min.", "BoltzTraP2, band interpolation and Boltzmann transport, 4 runs (8 atoms): from 5 s (4 bands, 75 irreducible k-points) to 17 s (6 bands, 1,400 irreducible k-points) on 4 vCPUs (AMD EPYC), summing to 36 s.", "Together these used 38 vCPU-minutes."]}}